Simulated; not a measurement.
{"formula": "Ti5Sn3S", "space_group": "P6_3/mcm", "property": "electric field gradients and quadrupole couplings", "method": {"name": "r²SCAN", "program": "dft", "known_error": "In our tests on 74 crystals, 83 quadrupole couplings of various elements lay typically 10% from the measured ones, and within 25% four times in five, though small ones can be far off."}, "notes": ["The gradients are for atoms at rest. Vzz is the tensor's principal value of largest size. A coupling is the size of eQVzz/h, for the isotope's tabulated quadrupole moment Q (Stone, IAEA, INDC(NDS)-0833, 2021). A site's number counts its element's sites in the structure's order.", "Spin–orbit coupling is left out, which can move the gradients at and beside Sn. In our tests it moved some heavy elements' by next to nothing, and Bi's in Bi₂Se₃ by over half."], "caution": "Some of these results are doubtful; see the notes after them.", "values": {"sites": {"Ti1": {"Vzz_1e21_V_per_m2": -3.25, "asymmetry": 0.0, "Vzz_axis": "along c (towards a neighbouring Ti)", "isotope": "49Ti", "quadrupole_coupling_size_MHz": 19.4, "highest_NQR_line_MHz": 4.16}, "Ti2": {"Vzz_1e21_V_per_m2": 2.08, "asymmetry": 0.31, "Vzz_axis": "along c", "isotope": "49Ti", "quadrupole_coupling_size_MHz": 12.4, "highest_NQR_line_MHz": 2.63}, "Sn": {"Vzz_1e21_V_per_m2": 14.0, "asymmetry": 0.89}, "S": {"Vzz_1e21_V_per_m2": -2.6, "asymmetry": 0.0, "isotope": "33S", "quadrupole_coupling_size_MHz": 4.37, "highest_NQR_line_MHz": 2.18}}}, "structure": {"cell": {"a": 8.094, "c": 5.66}, "sites": [["Ti", "4d", "1/3", "2/3", 0], ["Ti", "6g", 0.2476, 0, 0.25], ["Sn", "6g", 0.5978, 0, 0.25], ["S", "2b", 0, 0, 0]], "relaxed_in": "r²SCAN", "starting_structure": "a guess, made by putting other elements into another crystal's structure, and relaxing or resizing it with learned potentials"}, "ground_state": {"method": "r²SCAN", "program": "dft", "energy_above_hull_meV_per_atom": 0, "magnetic_order": "none"}, "notes_on_the_results": {"notes": ["At Sn and S, a coarser mesh of k-points may change the gradient by up to a quarter, or by 0.04 × 10²¹ V/m² where it is small.", "Where the asymmetry is near 1, Vzz's sign and axis say little."]}, "run_times": {"this_property": ["r²SCAN single point with electric field gradients (18 atoms, 704 k-points): 18 s on 16 vCPUs (AMD EPYC).", "r²SCAN single point with electric field gradients (18 atoms, 324 k-points): 37 s on 4 vCPUs (AMD EPYC).", "Together these used 7.3 vCPU-minutes."]}}